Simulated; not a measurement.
{"formula": "Mg2BeCl6", "space_group": "C2/c", "property": "effective masses", "method": {"name": "r²SCAN+rVV10 without spin–orbit coupling or phonons, as the bare bands' conductivity masses, averaged over each edge's carriers at 300 K", "program": "The DFT code and BoltzTraP2 26.3.1", "known_error": "We have no test on bands as narrow as its holes', whose masses depend strongly on the functional, and whose real carriers often hop as small polarons, while in our tests the electrons' masses of 12 semiconductors were 8% off HSE06's."}, "notes": ["A carrier's mass is the harmonic mean over directions.", "The distance to the next band is the least at one k-point, among the states within 0.1 eV of the edge.", "Coordinates of k are in the reciprocal axes of the conventional cell.", "The remaining notes are on the crystal's structure and ground state.", "The gap of a halide in r²SCAN+rVV10 is typically 25 to 35% too narrow, by our tests."], "caution": "The crystal's structure or ground state is in some doubt; see the notes after the results.", "structure": {"cell": {"a": 12.875, "b": 13.299, "c": 5.889, "beta": 119.4}, "sites": [["Mg", "8f", 0.2076, 0.0907, 0.3997], ["Be", "4e", 0, 0.315, 0.25], ["Cl", "8f", 0.1027, 0.4005, 0.5677], ["Cl", "8f", 0.109, 0.236, 0.1565], ["Cl", "8f", 0.1505, 0.0726, 0.7185]], "relaxed_in": "r²SCAN+rVV10", "starting_structure": "a calculated one from the Alexandria database"}, "values": {"electron_mass_mₑ": 0.46, "electron_masses_by_direction_mₑ": {"at 9° from c": 0.47, "across that direction": 0.45}, "electron_density_of_states_mass_mₑ": 0.45, "effective_density_of_conduction_states_at_300_K_per_cm3": 7.6e+18, "conduction_bottom_at": "Γ", "distance_to_the_next_conduction_band_eV": 1.05, "hole_mass_mₑ": 6.2, "hole_masses_by_direction_mₑ": {"at 14° from the normal to the bc plane": 4.1, "along b": 7.5, "at 14° from c": 9.5}, "hole_density_of_states_mass_mₑ": 6.8, "effective_density_of_valence_states_at_300_K_per_cm3": 4.5e+20, "valence_top_at": "near k = (0.71, 0.02, −0.45)", "distance_to_the_next_valence_band_eV": 0.0}, "ground_state": {"method": "r²SCAN+rVV10", "program": "dft", "energy_above_hull_meV_per_atom": 94, "magnetic_order": "none"}, "notes_on_the_results": {"notes": ["The remaining notes are on the crystal's structure and ground state.", "The crystal's relaxation moved far from the starting structure."]}, "run_times": {"this_property": ["r²SCAN+rVV10 single point with band energies, 5 runs (18 atoms, 24 k-points): from 11 s to 33 s (both of those: bands at 320 k-points) on 16 vCPUs, summing to 93 s.", "r²SCAN+rVV10 single point with band energies (18 atoms, 24 k-points, bands at 1 k-point): 15 s on 4 vCPUs (Intel Xeon).", "BoltzTraP2, band interpolation and Boltzmann transport (18 atoms, 9 bands, 449 irreducible k-points): 9 s on 4 vCPUs (AMD EPYC).", "Together these used 26 vCPU-minutes."]}}